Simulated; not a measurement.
{"formula": "Sc2Zr5O13", "space_group": "R3", "property": "electronic permittivity and Born charges", "method": {"name": "HSE06 perturbation theory, with the ions held, on the structure from r²SCAN", "program": "dft", "known_error": "In our tests of HSE06 on 19 crystals without moments, the electronic permittivity was typically 2% from the measured one, and at worst 35% too low."}, "notes": ["The indices and the reflectance, at normal incidence, hold well below the gap and above the vibrations, and the polarisability is by Clausius and Mossotti's relation. A single permittivity is a mean over directions, and the single index and the reflectance follow from the mean electronic permittivity. The principal indices are listed lowest first, and the birefringence is their spread.", "Tensors have x along a and y in the plane of a and b, and a Born tensor is that of the atom at its site's listed position, with a row for each direction of the field. An element's sites are numbered in the structure's order.", "The structure's stability wasn't tested in HSE06.", "The remaining notes are on the crystal's structure and ground state.", "The gap in r²SCAN is typically 20 to 30% too narrow, by our tests."], "structure": {"cell": {"a": 9.57, "c": 17.37}, "sites": [["Sc", "3a", 0, 0, 0], ["Sc", "9b", 0.0394, 0.2648, 0.6652], ["Zr", "3a", 0, 0, 0.4978], ["Zr", "9b", 0.0356, 0.2266, 0.1703], ["Zr", "9b", 0.1041, 0.705, 0.9905], ["Zr", "9b", 0.1473, 0.7061, 0.4848], ["O", "3a", 0, 0, 0.1358], ["O", "3a", 0, 0, 0.8488], ["O", "9b", 0.0168, 0.8189, 0.4358], ["O", "9b", 0.0245, 0.1953, 0.2945], ["O", "9b", 0.0386, 0.2509, 0.791], ["O", "9b", 0.0728, 0.2387, 0.045], ["O", "9b", 0.1173, 0.7013, 0.8643], ["O", "9b", 0.1468, 0.4659, 0.2189], ["O", "9b", 0.1572, 0.6925, 0.3604], ["O", "9b", 0.1671, 0.7324, 0.6123]], "relaxed_in": "r²SCAN", "starting_structure": "a calculated one from the Materials Project"}, "values": {"electronic_permittivity": 4.52, "refractive_index": 2.13, "principal_refractive_indices": [2.121, 2.129, 2.129], "birefringence": 0.008, "reflectance_below_the_gap": 0.13, "electronic_polarisability_Å3_per_formula_unit": 29.6, "electronic_permittivity_tensor": [[4.53, 0, 0], [0, 4.53, 0], [0, 0, 4.5]], "born_charges_e": [{"site": "Sc1", "mean": 3.92, "tensor": [[4.03, -0.11, 0], [0.11, 4.03, 0], [0, 0, 3.69]]}, {"site": "Sc2", "mean": 3.81, "tensor": [[3.89, 0.3, 0.01], [0.26, 3.45, 0.09], [0.19, -0.05, 4.08]]}, {"site": "Zr1", "mean": 5.9, "tensor": [[6.52, -0.03, 0], [0.03, 6.52, 0], [0, 0, 4.65]]}, {"site": "Zr2", "mean": 5.28, "tensor": [[5.24, -0.33, 0.23], [-0.41, 5.34, 0.26], [0.28, 0.02, 5.25]]}, {"site": "Zr3", "mean": 5.08, "tensor": [[4.66, -0.02, -0.05], [-0.06, 5.23, -0.13], [-0.23, -0.18, 5.35]]}, {"site": "Zr4", "mean": 5.3, "tensor": [[5.6, 0.12, 0.29], [0.18, 5.04, -0.5], [0.06, -0.38, 5.27]]}, {"site": "O1", "mean": -2.67, "tensor": [[-2.98, -0.11, 0], [0.11, -2.98, 0], [0, 0, -2.04]]}, {"site": "O2", "mean": -2.71, "tensor": [[-3.19, 0.01, 0], [-0.01, -3.19, 0], [0, 0, -1.74]]}, {"site": "O3", "mean": -2.74, "tensor": [[-2.59, 0.77, -0.11], [0.73, -2.51, -0.79], [-0.02, -0.75, -3.12]]}, {"site": "O4", "mean": -2.61, "tensor": [[-3.01, -0.52, 0.07], [-0.44, -2.19, 0.02], [0.05, 0.04, -2.61]]}, {"site": "O5", "mean": -2.6, "tensor": [[-2.45, -0.02, 0.06], [-0.06, -3.18, -0.22], [0.04, -0.18, -2.16]]}, {"site": "O6", "mean": -2.57, "tensor": [[-2.42, -0.2, 0.28], [-0.32, -2.47, 0.26], [0.27, 0.23, -2.82]]}, {"site": "O7", "mean": -2.6, "tensor": [[-2.76, 0.3, -0.22], [0.33, -2.58, 0.08], [-0.1, 0, -2.46]]}, {"site": "O8", "mean": -2.75, "tensor": [[-1.94, -0.37, 0.53], [-0.37, -3.51, 0.19], [0.55, 0.39, -2.81]]}, {"site": "O9", "mean": -2.55, "tensor": [[-2.37, -0.01, -0.29], [0.07, -2.61, 0.01], [-0.22, -0.03, -2.67]]}, {"site": "O10", "mean": -2.54, "tensor": [[-2.38, -0.15, 0.08], [-0.22, -2.41, -0.04], [0.14, 0.07, -2.82]]}]}, "ground_state": {"method": "r²SCAN", "program": "dft", "energy_above_hull_meV_per_atom": 38, "magnetic_order": "none"}, "run_times": {"this_property": ["HSE06 single point (40 atoms, 9 k-points): 26 s on 16 vCPUs (AMD EPYC).", "HSE06 DFPT permittivity and Born charges with their ground state (40 atoms, 9 k-points, further k-points of its own for the field's response): 1.8 min on 16 vCPUs (AMD EPYC).", "Together these used 36 vCPU-minutes."]}}